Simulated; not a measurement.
{"formula": "CsCuHg2Cl8", "space_group": "P-1", "property": "electric field gradients and quadrupole couplings", "method": {"name": "r²SCAN+rVV10", "program": "dft", "known_error": "These runs use's own PAW data, which differ from the ground state's."}, "notes": ["The gradients are for atoms at rest. Vzz is the tensor's principal value of largest size. A coupling is the size of eQVzz/h, for the isotope's tabulated quadrupole moment Q (Stone, IAEA, INDC(NDS)-0833, 2021). A site's number counts its element's sites in the structure's order.", "Spin–orbit coupling is left out, which can move the gradients at and beside Hg. In our tests it moved some heavy elements' by next to nothing, and Bi's in Bi₂Se₃ by over half.", "We haven't compared a gradient at Hg with measurement, so the known error doesn't cover it.", "The remaining notes are on the crystal's structure and ground state.", "r²SCAN binds monovalent Cu in halides too weakly against divalent Cu and the metal, by 0.3 to 0.5 eV for each Cu atom in our tests against measurement. So it makes the real CuCl, CuBr and CuI unstable, and halides with less Cu too stable."], "caution": "The crystal's structure or ground state is in some doubt; see the notes after the results.", "values": {"sites": {"Cs": {"Vzz_1e21_V_per_m2": 6.81, "asymmetry": 0.14, "isotope": "133Cs", "quadrupole_coupling_size_MHz": 0.565, "highest_NQR_line_MHz": 0.121}, "Cu": {"Vzz_1e21_V_per_m2": -15.0, "asymmetry": 0.0, "isotope": "63Cu", "quadrupole_coupling_size_MHz": 79.6, "highest_NQR_line_MHz": 39.8}, "Hg": {"Vzz_1e21_V_per_m2": -53.5, "asymmetry": 0.24, "Vzz_axis": "towards a neighbouring Cl", "isotope": "201Hg", "quadrupole_coupling_size_MHz": 501, "highest_NQR_line_MHz": 253}, "Cl1": {"Vzz_1e21_V_per_m2": 25.6, "asymmetry": 0.34, "isotope": "35Cl", "quadrupole_coupling_size_MHz": 50.6, "highest_NQR_line_MHz": 25.8}, "Cl2": {"Vzz_1e21_V_per_m2": 27.3, "asymmetry": 0.22, "isotope": "35Cl", "quadrupole_coupling_size_MHz": 53.9, "highest_NQR_line_MHz": 27.2}, "Cl3": {"Vzz_1e21_V_per_m2": 20.1, "asymmetry": 0.15, "isotope": "35Cl", "quadrupole_coupling_size_MHz": 39.8, "highest_NQR_line_MHz": 20.0}, "Cl4": {"Vzz_1e21_V_per_m2": 24.9, "asymmetry": 0.1, "isotope": "35Cl", "quadrupole_coupling_size_MHz": 49.2, "highest_NQR_line_MHz": 24.6}}}, "structure": {"cell": {"a": 5.807, "b": 7.187, "c": 8.797, "alpha": 72.45, "beta": 79.89, "gamma": 94.74}, "sites": [["Cs", "1a", 0, 0, 0], ["Cu", "1b", 0, 0, 0.5], ["Hg", "2i", 0.306, 0.5309, 0.3263], ["Cl", "2i", 0.0793, 0.7687, 0.7013], ["Cl", "2i", 0.3204, 0.9786, 0.3415], ["Cl", "2i", 0.2114, 0.3413, 0.6028], ["Cl", "2i", 0.5622, 0.2926, 0.9466]], "relaxed_in": "r²SCAN+rVV10", "starting_structure": "a calculated one from the Alexandria database"}, "ground_state": {"method": "r²SCAN+rVV10", "program": "dft", "energy_above_hull_meV_per_atom": 52, "magnetic_order": "none"}, "notes_on_the_results": {"notes": ["The remaining notes are on the crystal's structure and ground state.", "The crystal's relaxation moved far from the starting structure.", "The crystal's strongest bonds, judged by their lengths, formed layers before its relaxation, and now form a three-dimensional network.", "Started from a learned potential's guess instead, DFT relaxes the crystal into another form, with space group P-1 and 27.36 Å³ per atom, which is 18 meV per atom lower, and which the energy above the hull doesn't count.", "At its size, the gap in r²SCAN+rVV10 is typically 20 to 40% too narrow, by our tests, and can be under half the real one."]}, "run_times": {"this_property": ["r²SCAN+rVV10 single point with electric field gradients (12 atoms, 140 k-points): 77 s on 4 vCPUs (Intel Xeon)."]}}